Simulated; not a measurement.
{"formula": "Ag3PO4", "space_group": "P-43n", "property": "the gap and the moments in a hybrid functional", "method": {"name": "a hybrid functional, starting from the crystal as relaxed in r²SCAN", "program": "dft", "settings": {"hybrid": "r2SCAN0"}, "run_in": "r²SCAN0", "as_run": ["The DFT code calculated the crystal as relaxed in r²SCAN, with no atom moved, in r²SCAN0, which has 25% exact exchange at every range, with the rest of exchange and correlation from r²SCAN."], "in_general": "Bands and any moments are made self-consistent in the hybrid from the ground state's magnetic order, with atoms held and without spin–orbit coupling. The less a crystal screens, the more exact exchange it needs. In our tests against 125 nonmagnetic solids' measured gaps, HSE06 was mostly nearer where PBE0 gave under 5 eV, which averaged 0.5 too wide. PBE0 was nearer above. Beyond 6.5 eV both fell short. The DFT code gives the levels and the moments, and our own scripts find the band edges among them."}, "notes": ["The DFT code calculated the crystal as relaxed in r²SCAN, with no atom moved, in r²SCAN0, which has 25% exact exchange at every range, with the rest of exchange and correlation from r²SCAN."], "values": {"band_gap_by_r²SCAN0_in_eV": 2.8}, "structure": {"cell": {"a": 6.019}, "sites": [["Ag", "6c", 0.25, 0.5, 0], ["P", "2a", 0, 0, 0], ["O", "8e", 0.1488, 0.1488, 0.1488]], "relaxed_in": "r²SCAN", "starting_structure": "a measured one from the Crystallography Open Database"}, "notes_on_the_results": {"notes": ["Band gap (r²SCAN0): 2.80 eV, indirect, from M to Γ. The least direct gap is 2.94 eV, at Γ. r²SCAN's own gap is 0.59 eV, and its least direct gap is 0.72 eV."]}, "run_times": {"this_calculation": ["r²SCAN0 single point (16 atoms, 5×5×5 k-mesh): 73 s on 16 vCPUs (Intel Xeon).", "r²SCAN0 single point with band energies (16 atoms, 5×5×5 k-mesh, bands at 2 k-points): 1.8 min on 16 vCPUs (Intel Xeon).", "Together these used 49 vCPU-minutes."]}}